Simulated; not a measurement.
{"formula": "BaCuZnAl", "space_group": "R3m", "property": "relaxed structure and formation energy", "method": {"name": "r²SCAN", "program": "dft", "known_error": "On alloys and other crystals with few anions or none in our tests, it missed measured formation enthalpies by 0.05 eV per atom and volumes by 1.5% on average. Its competing phases and elements may have used any of our builds. Put on one zero, their energies agreed within 0.13 meV per atom in nine of ten, but about one magnetic run in fifty ended in another state."}, "notes": ["A learned potential took the relaxation's first steps, and DFT finished it. No distortion of lower symmetry was looked for, except any that an order of spins or orbitals brings, so the crystal may be unstable against one.", "The hull is built from a list of measured and predicted phases of these elements, in the same method. Most of those were relaxed by a learned potential and then loosely by DFT, which in a few left the potential's cell as it was.", "In our tests the cohesive energies of 22 transition metals missed by 0.4 eV per atom on average, and a compound carries its elements' errors in proportion.", "The states at the Fermi level are averaged over about 0.1 eV.", "The formation energy is relative to bcc Ba, fcc Cu, hcp Zn and fcc Al.", "Our list of phases has no other structure of this formula, so none was compared."], "structure": {"cell": {"a": 4.351, "c": 17.579}, "sites": [["Ba", "3a", 0, 0, 0], ["Cu", "3a", 0, 0, 0.1846], ["Zn", "3a", 0, 0, 0.8117], ["Al", "3a", 0, 0, 0.507]], "relaxed_in": "r²SCAN", "before_relaxation": {"source": "a calculated one from the Alexandria database", "space_group": "R3m", "cell": {"a": 4.392, "c": 17.629}, "sites": [["Ba", "3a", 0, 0, 0], ["Cu", "3a", 0, 0, 0.1863], ["Zn", "3a", 0, 0, 0.8103], ["Al", "3a", 0, 0, 0.5088]]}}, "values": {"formation_energy_eV_per_atom": -0.25, "energy_above_hull_meV_per_atom": 17, "cohesive_energy_eV_per_atom": 3.0, "band_gap_eV": 0.0, "states_at_fermi_level_per_eV_per_atom": 0.54, "unenhanced_sommerfeld_coefficient_mJ_per_K2_per_mol_of_atoms": 1.27, "density_g_per_cm3": 5.07, "volume_Å3_per_atom": 24.02, "magnetic_order": "none", "dimensions_of_bonding": 3, "is_polar": true, "nearest_neighbours_Å": {"Cu–Al": 2.52, "Zn–Al": 2.56, "Ba–Cu": 3.25}, "neighbours": {"Ba": "4 Cu (1 at 3.25 and 3 at 3.63 Å), 4 Zn (1 at 3.31 and 3 at 3.58 Å) and 6 Al (3 at 3.77 and 3 at 3.95 Å)", "Cu": "3 Al at 2.52 Å, 3 Zn at 2.61 Å and 4 Ba (1 at 3.25 and 3 at 3.63 Å)", "Zn": "3 Al at 2.56 Å, 3 Cu at 2.61 Å and 4 Ba (1 at 3.31 and 3 at 3.58 Å)", "Al": "3 Cu at 2.52 Å, 3 Zn at 2.56 Å and 6 Ba (3 at 3.77 and 3 at 3.95 Å)"}, "lowest_mixture_of_other_formulas": [{"formula": "BaCu2Al3", "space_group": "Cmcm", "share_of_atoms": 0.375, "formation_energy_eV_per_atom": -0.336, "structure_is_from": "OQMD"}, {"formula": "Ba2Zn3", "space_group": "Immm", "share_of_atoms": 0.268, "formation_energy_eV_per_atom": -0.215, "structure_is_from": "Alexandria"}, {"formula": "BaCu2Al", "space_group": "R-3m", "share_of_atoms": 0.25, "formation_energy_eV_per_atom": -0.224, "structure_is_by_analogy": true}, {"formula": "BaZn5", "space_group": "Cmcm", "share_of_atoms": 0.107, "formation_energy_eV_per_atom": -0.26, "structure_is_from": "the Materials Project"}], "energy_above_that_mixture_meV_per_atom": 17}, "notes_on_the_results": {"notes": ["No lower state came from starting with parallel spins. The first, coarse run had moments, which died in the relaxation."]}, "run_times": {"relaxation_and_ground_state": ["The learned potential PET-MAD, first guess at the structure, which DFT may not use (4 atoms): 11 s on 4 vCPUs (AMD EPYC).", "r²SCAN single point, 4 runs (4 atoms): from 6 s (320 k-points, light settings) to 14 s (320 k-points, spin-polarised, light settings) on 4 vCPUs (AMD EPYC), summing to 42 s.", "r²SCAN relaxation, 3 runs (4 atoms, 5 steps): from 14 s (500 k-points, spin-polarised) to 18 s (2,560 k-points) on 16 vCPUs (AMD EPYC), summing to 47 s.", "r²SCAN single point with band energies (4 atoms, 500 k-points, bands at 264 k-points): 20 s on 4 vCPUs (AMD EPYC).", "Together these used 17 vCPU-minutes."]}}